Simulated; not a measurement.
{"formula": "CsSbSe2", "space_group": "P2_1/c", "property": "relaxed structure and ground state", "method": {"name": "revPBE+D3", "program": "dft", "in_general": "The crystal is relaxed with density functional theory in a plane-wave PAW code, using revPBE+D3, with spin. That is revPBE, a GGA functional, with the D3(BJ) correction for dispersion forces. DFT starts from a learned potential's guess (PET-MAD or PET-OMat) where that lies near the starting structure, and from the starting structure too where the guess goes far. A few collinear magnetic orders are tried wherever a moment survives, and the relaxation keeps the starting symmetry unless such an order lowers it. All this is at 0 K, for perfectly ordered crystals, without zero-point energy, spin–orbit coupling or a Hubbard U."}, "values": {"volume_Å3_per_atom": 35.17, "density_g_per_cm3": 4.87, "formation_energy_eV_per_atom": -0.667, "band_gap_eV": 1.25, "least_direct_gap_eV": 1.52, "magnetic_order": "none"}, "structure": {"cell": {"a": 7.605, "b": 10.132, "c": 7.491, "beta": 102.8}, "sites": [["Cs", "4e", 0.1614, 0.5601, 0.2875], ["Sb", "4e", 0.4172, 0.1699, 0.37], ["Se", "4e", 0.1763, 0.2483, 0.5434], ["Se", "4e", 0.3299, 0.5735, 0.7927]], "relaxed_in": "revPBE+D3", "starting_structure": "a measured one from the Crystallography Open Database", "before_relaxation": {"space_group": "P2_1/c", "cell": {"a": 15.47, "b": 10.161, "c": 7.422, "beta": 102.07}, "sites": [["Cs", "4e", 0.1638, 0.061, 0.2057], ["Cs", "4e", 0.3268, 0.5705, 0.2808], ["Sb", "4e", 0.0443, 0.6689, 0.1373], ["Sb", "4e", 0.4498, 0.1643, 0.3532], ["Se", "4e", 0.0854, 0.0627, 0.7108], ["Se", "4e", 0.1523, 0.7426, 0.9416], ["Se", "4e", 0.3315, 0.2482, 0.0303], ["Se", "4e", 0.4061, 0.5771, 0.8084]]}}, "measured": ["Measured at an unlisted temperature: a = 15.470 Å, b = 10.161 Å, c = 7.422 Å and β = 77.93° (Doklady Akademii Nauk SSSR 252, 872, 1980; COD 1540205). The relaxed volume is 1.3% smaller. The relaxed crystal is more symmetric than the measured one: its cell's shape differs by strains of up to 1.6%, and its atoms are displaced by up to 0.20 Å. The measured crystal has twice as many atoms in its primitive cell."], "notes_on_the_results": {"notes": ["Relaxed CsSbSe₂: space group P2_1/c, 16 atoms in the primitive cell, 35.17 Å³ per atom, 4.87 g/cm³", "The crystal began in space group P2_1/c with 32 atoms in the primitive cell, and ended within 0.03 Å of this higher symmetry.", "Neighbours: Cs has 9 Se at 3.63 to 4.26 Å and 1 Sb at 3.82 Å. Sb has 4 Se (2 at 2.59, 1 at 2.84 and 1 at 2.98 Å) [SbSe₄, with angles of 87 to 178°]. Se1 has 2 Sb at 2.59 and 2.84 Å (97° apart) and 4 Cs (1 at 3.63, 1 at 3.66 and 2 at 3.68 Å). Se2 has 2 Sb at 2.59 and 2.98 Å (92° apart) and 5 Cs at 3.72 to 4.26 Å.", "DFT ends in this structure both from the starting structure and from a learned potential's guess.", "Formation energy: −0.667 eV per atom, from bcc Cs (space group Im-3m), rhombohedral Sb (space group R-3m) and trigonal Se (space group P3_121).", "Magnetism: no moments survive from a start with parallel spins.", "Band gap (revPBE+D3): 1.25 eV, indirect, from a point near k = (0, 0, 0.38) to the zone-boundary point k = (0.5, 0, 0). The least direct gap is 1.52 eV, at the zone-boundary point k = (0.5, 0, 0). Here k is in the reciprocal axes of the conventional cell."]}, "run_times": {"this_calculation": ["The learned potential PET-MAD, first guess at the structure, which DFT may not use (32 atoms): 12 s on 4 vCPUs (AMD EPYC).", "revPBE+D3 single point, 2 runs (32 atoms, 12 k-points, spin-polarised): 24 to 31 s each on 16 vCPUs (Intel Xeon).", "revPBE+D3 single point (16 atoms, 16 k-points, spin-polarised): 11 s on 4 vCPUs (AMD EPYC).", "revPBE+D3 relaxation, 5 runs: from 9 s (16 atoms, 72 k-points, 2 steps) to 53 s (32 atoms, 36 k-points, 5 steps) on 16 vCPUs, summing to 2.1 min.", "revPBE+D3 relaxation (16 atoms, 16 k-points, 6 steps): 18 s on 4 vCPUs (AMD EPYC).", "revPBE+D3 single point with band energies (16 atoms, 16 k-points, bands at 71 k-points): 15 s on 16 vCPUs (AMD EPYC).", "revPBE+D3 single point with band energies (16 atoms, 16 k-points, bands at 28 k-points): 13 s on 4 vCPUs (AMD EPYC).", "s-dftd3, D3 dispersion energies at several volumes (16 atoms): 2 s on 4 vCPUs (AMD EPYC).", "Together these used 56 vCPU-minutes."]}}